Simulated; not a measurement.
{"formula": "Mg3AgZn", "space_group": "Cmcm", "property": "plasma frequency and Fermi velocity", "method": {"name": "r²SCAN", "program": "The DFT code and BoltzTraP2 26.3.1", "known_error": "In our tests on 28 metals, its plasma frequencies missed the measured ones by 13% in the median and were mostly too high, most of all in the magnets Fe and FeSn, at 1.7 and 2.6 times the measured."}, "notes": ["BoltzTraP2 interpolated the bands from 1283 irreducible k-points. The sums over the Fermi surface are at 300 K, without spin–orbit coupling. The plasma frequency is Drude's, unscreened. All electrons are taken to have one mean free path λ, which isn't calculated. Correlations that make electrons heavier are left out."], "structure": {"cell": {"a": 4.62, "b": 17.439, "c": 4.635}, "sites": [["Mg", "4c", 0, 0.0611, 0.25], ["Mg", "4c", 0, 0.2499, 0.25], ["Mg", "4c", 0, 0.4383, 0.25], ["Ag", "4c", 0, 0.8462, 0.25], ["Zn", "4c", 0, 0.6548, 0.25]], "relaxed_in": "r²SCAN", "starting_structure": "a calculated one from the Alexandria database"}, "values": {"plasma_frequency_eV": 7.38, "rms_fermi_velocity_1e5_m_per_s": 11.3, "resistivity_times_mean_free_path_1e-16_ohm_m2": 10.6, "lowest_plasma_frequency_eV": 7.07, "highest_plasma_frequency_eV": 7.55, "resistivity_times_mean_free_path_along_best_axis_1e-16_ohm_m2": 10.1, "resistivity_times_mean_free_path_along_worst_axis_1e-16_ohm_m2": 11.4}, "ground_state": {"method": "r²SCAN", "program": "dft", "energy_above_hull_meV_per_atom": 44, "magnetic_order": "none"}, "notes_on_the_results": {"notes": ["The plasma frequency is 7.55 eV along c, 7.51 along a and 7.07 along b, with a root mean square of 7.38. On their own k-mesh, these sums have 0.31 states per eV and atom at the Fermi level.", "The resistivity times λ is 10.1 × 10⁻¹⁶ Ω m² along c, 10.4 along a and 11.4 along b, with a harmonic mean of 10.6."]}, "run_times": {"this_property": ["r²SCAN single point with band energies, 7 runs (10 atoms, 280 k-points): from 7 s (bands at 84 k-points) to 24 s (bands at 1,283 k-points) on 16 vCPUs (AMD EPYC), summing to 1.7 min.", "BoltzTraP2, band interpolation and Boltzmann transport, 4 runs (10 atoms, 6 bands): from 11 s (192 irreducible k-points) to 14 s (484 irreducible k-points) on 4 vCPUs (AMD EPYC), summing to 51 s.", "Together these used 30 vCPU-minutes."]}}